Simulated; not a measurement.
{"formula": "Rb2Au2SnS4", "space_group": "P-1", "property": "Mössbauer parameters", "of": {"nucleus": "197Au"}, "method": {"name": "r²SCAN+rVV10", "program": "dft", "known_error": "Those of linear gold(I) were 11 to 38% too small, and those of square-planar gold(III) up to 1.9 mm/s off, most of all where the measured one is near zero."}, "notes": ["Spin–orbit coupling is left out, which can move the gradients at and beside Au and Sn. In our tests it moved some heavy elements' by next to nothing, and Bi's in Bi₂Se₃ by over half.", "The line was fitted to shifts from −1.47 to +2.45 mm/s, so one outside that range may be further off.", "The remaining notes are on the crystal's structure and ground state.", "The gap in r²SCAN+rVV10 is typically 20 to 30% too narrow, by our tests."], "structure": {"cell": {"a": 7.383, "b": 8.446, "c": 9.24, "alpha": 71.98, "beta": 81.65, "gamma": 68.07}, "sites": [["Rb", "2i", 0.0363, 0.2526, 0.0811], ["Rb", "2i", 0.216, 0.1821, 0.5792], ["Au", "2i", 0.2731, 0.6661, 0.5782], ["Au", "2i", 0.4659, 0.2942, 0.1697], ["Sn", "2i", 0.3752, 0.7229, 0.194], ["S", "2i", 0.2118, 0.5084, 0.2554], ["S", "2i", 0.2453, 0.9072, 0.3682], ["S", "2i", 0.2789, 0.4215, 0.7785], ["S", "2i", 0.303, 0.9143, 0.937]], "relaxed_in": "r²SCAN+rVV10", "starting_structure": "a guess, made by putting other elements into another crystal's structure, and relaxing or resizing it with learned potentials"}, "values": {"sites": {"Au1": {"isomer_shift_mm_per_s": null, "quadrupole_splitting_mm_per_s": -5.95, "Vzz_1e21_V_per_m2": -55.6, "asymmetry": 0.22, "Vzz_axis": "towards a neighbouring S"}, "Au2": {"isomer_shift_mm_per_s": null, "quadrupole_splitting_mm_per_s": -5.81, "Vzz_1e21_V_per_m2": -54.4, "asymmetry": 0.2, "Vzz_axis": "towards a neighbouring S"}}}, "ground_state": {"method": "r²SCAN+rVV10", "program": "dft", "energy_above_hull_meV_per_atom": 0, "magnetic_order": "none"}, "notes_on_the_results": {"notes": ["The parameters are for atoms at rest. Velocities are for the γ ray of 77.3 keV. The splitting has the sign of eQVzz, for the ground level's tabulated quadrupole moment Q of +547 mb (Stone, IAEA, INDC(NDS)-0833, 2021). A site's number counts its element's sites in the structure's order.", "At Au1 the isomer shift comes out as +2.80 mm/s.", "At Au2 the isomer shift comes out as +2.69 mm/s.", "By Löwdin's projections in the DFT code, Au1's d orbitals hold 9.69 electrons, and dxy + dx²−y² − (dxz + dyz)/2 − dz² is +0.25, with z along the axis of Vzz; Au2's d orbitals hold 9.69 electrons, and dxy + dx²−y² − (dxz + dyz)/2 − dz² is +0.25, with z along the axis of Vzz. These counts move charge from anions to cations, so they compare only between sites with like neighbours, and to about 0.03 electron. A positive imbalance makes Vzz more positive, but uneven p orbitals, which aren't counted, often outweigh it.", "The isomer shift is against a source in Pt, from the density at the nucleus by a straight line that is fitted to the measured shifts of 12 sites. It misses those by nearly a fifth of their range, so the shift isn't given as a value."]}, "run_times": {"this_property": ["r²SCAN+rVV10 single point with electric field gradients (18 atoms, 80 k-points): 54 s on 4 vCPUs (Intel Xeon).", "r²SCAN+rVV10 single point (18 atoms, 80 k-points): 27 s on 16 vCPUs (Intel Xeon).", "Together these used 11 vCPU-minutes."]}}